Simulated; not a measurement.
{"formula": "Ta3O6N", "space_group": "Cm", "property": "piezoelectric response", "method": {"name": "r²SCAN, from the Berry phases and stresses of strained cells, the Born charges and the vibrations at Γ, at 0 K", "program": "dft", "known_error": "In our tests of r²SCAN on three crystals like wurtzite, d₃₃ was 2 to 20% from the measured one, and a soft crystal's coefficients, or those whose electrons' and atoms' parts largely cancel, can be much further off."}, "notes": ["The values leave out spin–orbit coupling.", "The remaining notes are on the crystal's structure and ground state.", "The gap in r²SCAN is typically 20 to 30% too narrow, by our tests."], "values": {"largest_longitudinal_e_C_per_m2": null, "largest_longitudinal_d_pC_per_N": null, "largest_shear_d_pC_per_N": null, "size_of_hydrostatic_d_pC_per_N": null, "largest_longitudinal_g_mV_m_per_N": null, "largest_thickness_coupling_k2_percent": null, "largest_shear_thickness_coupling_k2_percent": null, "largest_clamped_film_e31f_C_per_m2": null, "largest_harvesting_figure_GPa": null, "e_C_per_m2": null, "d_pC_per_N": null}, "structure": {"cell": {"a": 20.724, "b": 3.855, "c": 11.924, "beta": 120}, "sites": [["Ta", "2a", 0, 0, 0], ["Ta", "2a", 0.0238, 0, 0.7457], ["Ta", "2a", 0.1027, 0, 0.3717], ["Ta", "2a", 0.2098, 0, 0.7411], ["Ta", "2a", 0.6284, 0, 0.0036], ["Ta", "2a", 0.7354, 0, 0.3705], ["Ta", "2a", 0.8113, 0, 0.0002], ["Ta", "2a", 0.8391, 0, 0.7391], ["Ta", "2a", 0.9199, 0, 0.373], ["O", "2a", 0.0184, 0, 0.3846], ["O", "2a", 0.0474, 0, 0.1844], ["O", "2a", 0.1269, 0, 0.7587], ["O", "2a", 0.1661, 0, 0.5629], ["O", "2a", 0.2104, 0, 0.37], ["O", "2a", 0.2946, 0, 0.9596], ["O", "2a", 0.3216, 0, 0.7477], ["O", "2a", 0.4187, 0, 0.3721], ["O", "2a", 0.5175, 0, 0.0019], ["O", "2a", 0.5477, 0, 0.7915], ["O", "2a", 0.6287, 0, 0.3742], ["O", "2a", 0.6715, 0, 0.1816], ["O", "2a", 0.7153, 0, 0.9959], ["O", "2a", 0.7904, 0, 0.559], ["O", "2a", 0.8199, 0, 0.3586], ["O", "2a", 0.8718, 0, 0.1776], ["O", "2a", 0.8957, 0, 0.9591], ["O", "2a", 0.9689, 0, 0.5671], ["N", "2a", 0.0923, 0, 0.969], ["N", "2a", 0.7481, 0, 0.7832], ["N", "2a", 0.9438, 0, 0.7915]], "relaxed_in": "r²SCAN", "starting_structure": "a calculated one from the Materials Project"}, "ground_state": {"method": "r²SCAN", "program": "dft", "energy_above_hull_meV_per_atom": 9, "magnetic_order": "none"}, "notes_on_the_results": {"notes": ["No reliable coefficients were found. A vibration at Γ is imaginary, at 35i cm⁻¹, so in r²SCAN the crystal would distort, unless zero-point motion or heat holds it. The response to a strain is given only at a minimum. That vibration's kinetic energy is 98% Ta. Moving the atoms along the vibration at 35i cm⁻¹ would lower the space group to P1."]}, "run_times": {"this_property": ["r²SCAN DFPT Γ-point phonons, permittivity and Born charges with their ground state (30 atoms, 40 k-points, further k-points of its own for the field's response): 3.5 min on 16 vCPUs (AMD EPYC).", "r²SCAN DFPT Γ-point phonons with their ground state (30 atoms, 144 k-points): 22 min on 16 vCPUs (AMD EPYC).", "Together these used 6.7 vCPU-hours."]}}